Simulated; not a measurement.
{"formula": "Sr3Pd7Pt2", "space_group": "R-3m", "property": "orbital make-up of the electronic states", "method": {"name": "r²SCAN, with Löwdin's projections of the states", "program": "our DFT code", "known_error": "In our tests on 61 crystals, our DFT code and VASP agreed within 0.05 eV on a centre and 1 point on a share nine times in ten, but another choice of orbitals often changes a share by 10 to 60% of itself, and typically moves a centre by 0.1 eV, or by 0.3 for an early metal's d and 0.7 for a metal's p."}, "notes": ["Our DFT code projects the states on free atoms' orbitals, made orthogonal by Löwdin's method, and our own script averages over energy, so counts and shares are approximate.", "A shell's centre is the mean energy of the middle 80% of its filled states, over all its element's atoms, and its marks are the means around their 10% and 90% points. Its count includes its share of the bonds, so a formally empty shell has one too.", "Energies are from the Fermi level, and states are counted down to −12 eV. A shell may have gaps between its marks, so its centre is a mean and needn't be a level. Weight in a distant band can pull a mark far out, and the centre too.", "Densities of states are of both spins, and are converged to about 5%, except beside narrow peaks and in dips. Those at the Fermi level are averaged over about 0.1 eV, so beside a steep edge they take in its tail.", "The rest of the states lies in shells that aren't named, such as most elements' outer s, or in no orbital, as between the atoms. Most metals' empty p shells aren't projected on, so their neighbours' counts and shares take in part of that weight.", "The empty d shell of Sr is projected on for the shares, and not for the counts.", "The d shell of Sr is wide enough to take in part of the neighbours' states, so its weight at the Fermi level can be too high.", "These states are calculated without spin–orbit coupling, which would split Pt 5d."], "structure": {"cell": {"a": 5.508, "c": 26.584}, "sites": [["Sr", "3a", 0, 0, 0], ["Sr", "6c", 0, 0, 0.1394], ["Pd", "3b", 0, 0, 0.5], ["Pd", "18h", 0.1658, 0.8342, 0.2513], ["Pt", "6c", 0, 0, 0.3327]], "relaxed_in": "r²SCAN", "starting_structure": "a calculated one from the Open Quantum Materials Database"}, "values": {"filled_shells": {"Pd 4d": {"electrons_per_atom": 9.4, "centre_eV": -2.63, "lower_mark_eV": -4.3, "upper_mark_eV": -1.0}, "Pt 5d": {"electrons_per_atom": 9.2, "centre_eV": -2.51, "lower_mark_eV": -4.5, "upper_mark_eV": -0.7}}, "states_at_the_fermi_level_per_eV_per_atom": 0.92, "mean_states_per_eV_per_atom_in_ranges_from_the_fermi_level": {"−1.5 to 0 eV": 1.19, "−0.3 to 0 eV": 0.62, "0 to 0.3 eV": 0.68, "0 to 1.5 eV": 0.35}, "shares_at_the_fermi_level_percent": {"Pd 4d": 60, "Pt 5d": 27, "Sr 4d": 4, "the rest": 9}, "states_at_the_fermi_level_per_eV_per_atom_of_its_element": {"Sr 4d": 0.15, "Pd 4d": 0.95, "Pt 5d": 1.48}}, "ground_state": {"method": "r²SCAN", "program": "our DFT code", "energy_above_hull_meV_per_atom": 69, "magnetic_order": "none"}, "notes_on_the_results": {"notes": ["Within 1.5 eV of the Fermi level the density of states, per eV and atom and averaged over about 0.1 eV, is highest (1.88) at the lower end of that range. Within 1.5 eV of the Fermi level it is lowest (0.20) at +0.50 eV."]}, "run_times": {"this_property": ["Our DFT code, r²SCAN single point with density of states, 2 runs (12 atoms, 8×8×8 k-mesh, 14×14×14 k-mesh for the density of states): 68 to 89 s each on 16 vCPUs (Intel Xeon).", "Of these, the runs added for the analysis of the shells (methods run: r²SCAN) used 18 vCPU-minutes.", "Of these, the runs added for the analysis of the Fermi level (methods run: r²SCAN) used 24 vCPU-minutes.", "A calculation may also rest on runs that weren't added for it."]}}